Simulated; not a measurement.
{"formula": "Cr2OSe", "space_group": "P2_1/m", "property": "infrared spectrum", "method": {"name": "r²SCAN, from the harmonic vibrations at Γ and the Born charges, with those charges from Berry phases, and with the electronic permittivity in HSE06", "program": "dft", "known_error": "In our tests of r²SCAN on 200 measured infrared and Raman lines of 41 crystals, half of the frequencies were within 1.6% and nine in ten within 7%, soft ones worst, but no intensity was compared with a measurement; none of those tests was on a magnet."}, "notes": ["In our tests HSE06's electronic permittivity was 5% below the measured one in MnO, and 7 to 25% below PBEsol+U's in four oxides.", "By symmetry, the optical modes are 6Ag + 3Bg, seen in Raman spectra alone; and 5Au + 7Bu, seen in infrared spectra alone.", "Only a few kinds of bond are examined in naming a mode's motion, so it may also stretch others.", "The lines are at their harmonic, transverse frequencies. Stability away from Γ wasn't calculated. Intensities are areas, averaged over directions and for a mole of the formula as it's written. A relative one has the largest as 100, and is null where symmetry forbids the line. Brackets give the direction of the field that is absorbed. Only the main shares of the kinetic energy are given.", "The remaining notes are on the crystal's structure and ground state.", "r²SCAN can choose the wrong magnetic order, or give one to a crystal that really has none.", "r²SCAN puts the magnetic metals Cr, Fe and Co too low in energy beside many of their compounds, so this crystal's energy above the hull may be too high."], "caution": "The crystal's structure or ground state is in some doubt; see the notes after the results.", "values": {"infrared_active_lines": 12, "strongest_line_cm-1": 532, "its_intensity_km_per_mol": 715, "total_intensity_km_per_mol": 1893, "highest_polar_longitudinal_frequency_cm-1": 601, "lines": [{"frequency_cm-1": 67, "symmetry": "Ag", "relative_intensity": null, "raman_active": true, "kinetic_energy": "Se 61%, Cr 33%"}, {"frequency_cm-1": 69, "symmetry": "Au (∥ b)", "relative_intensity": 0, "raman_active": false, "kinetic_energy": "Cr 81%, Se 18%"}, {"frequency_cm-1": 89, "symmetry": "Bg", "relative_intensity": null, "raman_active": true, "kinetic_energy": "Cr 66%, Se 34%"}, {"frequency_cm-1": 101, "symmetry": "Au (∥ b)", "relative_intensity": 2, "raman_active": false, "kinetic_energy": "Cr 91%"}, {"frequency_cm-1": 124, "symmetry": "Bg", "relative_intensity": null, "raman_active": true, "kinetic_energy": "Se 66%, Cr 34%"}, {"frequency_cm-1": 129, "symmetry": "Bu (⊥ b)", "relative_intensity": 3, "raman_active": false, "kinetic_energy": "Cr 67%, Se 32%"}, {"frequency_cm-1": 130, "symmetry": "Ag", "relative_intensity": null, "raman_active": true, "kinetic_energy": "Se 63%, Cr 33%"}, {"frequency_cm-1": 157, "symmetry": "Au (∥ b)", "relative_intensity": 0, "raman_active": false, "kinetic_energy": "Cr 60%, Se 24%, O 16%"}, {"frequency_cm-1": 180, "symmetry": "Ag", "relative_intensity": null, "raman_active": true, "kinetic_energy": "Cr 48%, Se 42%"}, {"frequency_cm-1": 191, "symmetry": "Au (∥ b)", "relative_intensity": 7, "raman_active": false, "kinetic_energy": "Cr 89%"}, {"frequency_cm-1": 193, "symmetry": "Bu (⊥ b)", "relative_intensity": 5, "raman_active": false, "kinetic_energy": "Cr 67%, Se 28%"}, {"frequency_cm-1": 216, "symmetry": "Bu (⊥ b)", "relative_intensity": 16, "raman_active": false, "kinetic_energy": "Se 59%, Cr 38%"}, {"frequency_cm-1": 238, "symmetry": "Ag", "relative_intensity": null, "raman_active": true, "kinetic_energy": "Cr 67%, Se 32%"}, {"frequency_cm-1": 251, "symmetry": "Bu (⊥ b)", "relative_intensity": 0, "raman_active": false, "kinetic_energy": "Cr 98%"}, {"frequency_cm-1": 313, "symmetry": "Bu (⊥ b)", "relative_intensity": 5, "raman_active": false, "kinetic_energy": "Cr 91%"}, {"frequency_cm-1": 397, "symmetry": "Ag", "relative_intensity": null, "raman_active": true, "kinetic_energy": "O 83%, Cr 17%", "motion": "stretches Cr–O"}, {"frequency_cm-1": 433, "symmetry": "Bu (⊥ b)", "relative_intensity": 65, "raman_active": false, "kinetic_energy": "O 85%", "motion": "stretches Cr–O"}, {"frequency_cm-1": 490, "symmetry": "Bg", "relative_intensity": null, "raman_active": true, "kinetic_energy": "O 100%", "motion": "stretches Cr–O"}, {"frequency_cm-1": 490, "symmetry": "Au (∥ b)", "relative_intensity": 60, "raman_active": false, "kinetic_energy": "O 74%, Cr 26%", "motion": "stretches Cr–O"}, {"frequency_cm-1": 519, "symmetry": "Ag", "relative_intensity": null, "raman_active": true, "kinetic_energy": "O 96%", "motion": "stretches Cr–O"}, {"frequency_cm-1": 532, "symmetry": "Bu (⊥ b)", "relative_intensity": 100, "raman_active": false, "kinetic_energy": "O 80%, Cr 20%", "motion": "stretches Cr–O"}]}, "structure": {"cell": {"a": 3.355, "b": 6.203, "c": 6.087, "beta": 104.39}, "sites": [["Cr", "2a", 0, 0, 0], ["Cr", "2e", 0.3191, 0.25, 0.5908], ["O", "2e", 0.9178, 0.25, 0.7922], ["Se", "2e", 0.6737, 0.25, 0.2616]], "relaxed_in": "r²SCAN", "starting_structure": "a calculated one from the Open Quantum Materials Database"}, "ground_state": {"method": "r²SCAN", "program": "dft", "energy_above_hull_meV_per_atom": 166, "magnetic_order": "antiferromagnetic"}, "notes_on_the_results": {"notes": ["The Born charges, as means over directions and each element's atoms, are 2.09 for Cr, −2.55 for O and −1.62 for Se. A line's dipole needn't follow from the mean Born charges, since their principal values run from 0.94 to 3.24 for Cr and from −2.13 to −1.29 for Se.", "The remaining notes are on the crystal's structure and ground state.", "The crystal's relaxation began in space group Cmcm with 8 atoms in the primitive cell, and didn't keep that symmetry.", "Without a U, the gap in r²SCAN of a compound with moments on an open d shell can be several times too narrow."]}, "run_times": {"this_property": ["r²SCAN finite-difference Γ-point phonons with their ground state (16 atoms, 150 k-points, spin-polarised): 9.2 min on 16 vCPUs (Intel Xeon).", "r²SCAN single point with Berry-phase polarisation, 16 runs (16 atoms, 6×6×6 k-mesh, spin-polarised): 25 s to 2.1 min each on 16 vCPUs, summing to 20 min.", "HSE06 single point (16 atoms, 36 k-points, spin-polarised): 53 s on 16 vCPUs (Intel Xeon).", "HSE06 DFPT permittivity and Born charges with their ground state (16 atoms, 36 k-points, further k-points of its own for the field's response, spin-polarised): 8.9 min on 32 vCPUs (Intel Xeon).", "Together these used 13 vCPU-hours."]}}